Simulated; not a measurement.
{"formula": "C13H9NO4", "space_group": "P-1", "property": "relaxed structure and formation energy", "method": {"name": "r²SCAN+rVV10", "program": "dft", "known_error": "On molecular and organic crystals with hydrogen in our tests, none with a Hubbard U, it put 14 formation energies 0.1 eV per atom below their measured enthalpies, and made volumes 5% too small, on average. Its competing phases and elements may have used any of our builds. Put on one zero, their energies agreed within 0.13 meV per atom in nine of ten, but about one magnetic run in fifty ended in another state."}, "notes": ["The hull is built from a list of measured and predicted phases of these elements, in the same method. Most of those were relaxed by a learned potential and then loosely by DFT, which in a few left the potential's cell as it was.", "The formation energy leaves out zero-point energy, which matters with so much hydrogen.", "The cohesive energy is relative to free atoms, and not to free molecules.", "An organic compound can lie far above the hull and still keep, since its bonds change only over high barriers.", "The groups are judged by their atoms' distances, and leave out bonds to metals.", "A label such as C1 counts that element's sites, in the structure's order.", "The formation energy is relative to graphite, H₂ molecules, O₂ molecules and N₂ molecules.", "Our list of phases has no other structure of this formula, so none was compared."], "caution": "Some of these results are doubtful; see the notes after them.", "values": {"formation_energy_eV_per_atom": -0.134, "energy_above_hull_meV_per_atom": 372, "cohesive_energy_eV_per_atom": 5.22, "band_gap_eV": 1.05, "gap_is_direct": false, "least_direct_gap_eV": 1.09, "density_g_per_cm3": 1.63, "volume_Å3_per_atom": 9.18, "magnetic_order": "none", "covalent_groups_of_non_metals_per_formula_unit": {"C13H9NO4": 1}, "dimensions_of_bonding": 0, "is_polar": false, "nearest_neighbours_Å": {"C–H": 1.08, "O–N": 1.24, "C–O": 1.34, "C–C": 1.35}, "neighbours": {"C1, C6, C8, C10, C12 and C13": "1 H at 1.08 Å and 2 C at 1.35 to 1.42 Å (C–C–C 119 to 121°)", "C2, C4 and C7": "3 C at 1.39 to 1.43 Å", "C3 and C5": "2 C at 1.38 to 1.43 Å and 1 O at 1.34 to 1.38 Å", "C9": "1 C at 1.35 Å, 1 O at 1.35 Å and 1 N at 1.41 Å", "C11": "3 H at 1.09 Å and 1 O at 1.43 Å", "H1, H2, H3, H4, H5, H6, H7, H8 and H9": "1 C at 1.08 to 1.09 Å", "O1 and O2": "2 C at 1.34 to 1.43 Å (118° apart)", "O3 and O4": "1 N at 1.24 Å", "N": "2 O at 1.24 Å (123° apart) and 1 C at 1.41 Å"}, "lowest_mixture_of_other_formulas": [{"formula": "C", "share_of_atoms": 0.463}, {"formula": "(NH4)2CO3·H2O", "space_group": "Pnma", "share_of_atoms": 0.315, "formation_energy_eV_per_atom": -0.855, "structure_is_from": "OQMD"}, {"formula": "H2O", "space_group": "R-3", "share_of_atoms": 0.222, "formation_energy_eV_per_atom": -1.067, "structure_is_from": "the Materials Project"}], "energy_above_that_mixture_meV_per_atom": 372}, "structure": {"cell": {"a": 6.867, "b": 8.591, "c": 9.353, "alpha": 68.68, "beta": 79.23, "gamma": 75.98}, "sites": [["C", "2i", 0.0145, 0.3533, 0.2248], ["C", "2i", 0.0164, 0.7728, 0.4527], ["C", "2i", 0.0303, 0.8393, 0.2908], ["C", "2i", 0.1354, 0.3237, 0.4618], ["C", "2i", 0.1355, 0.7384, 0.6934], ["C", "2i", 0.1493, 0.3841, 0.3017], ["C", "2i", 0.1544, 0.8053, 0.5283], ["C", "2i", 0.1708, 0.9369, 0.2049], ["C", "2i", 0.2356, 0.29, 0.7041], ["C", "2i", 0.2613, 0.3551, 0.5482], ["C", "2i", 0.2691, 0.6997, 0.9227], ["C", "2i", 0.2998, 0.9035, 0.4405], ["C", "2i", 0.3056, 0.9685, 0.2821], ["H", "2i", 0.0327, 0.3964, 0.1001], ["H", "2i", 0.1244, 0.7439, 0.9813], ["H", "2i", 0.1755, 0.9899, 0.0803], ["H", "2i", 0.2665, 0.4553, 0.2371], ["H", "2i", 0.2995, 0.5609, 0.9561], ["H", "2i", 0.3758, 0.4314, 0.4919], ["H", "2i", 0.3904, 0.74, 0.952], ["H", "2i", 0.4046, 0.9271, 0.4996], ["H", "2i", 0.4151, 0.0467, 0.2144], ["O", "2i", 0.1007, 0.1903, 0.7882], ["O", "2i", 0.2696, 0.7739, 0.7587], ["O", "2i", 0.3158, 0.2562, 0.9403], ["O", "2i", 0.4779, 0.4129, 0.7356], ["N", "2i", 0.35, 0.3214, 0.7982]], "relaxed_in": "r²SCAN+rVV10", "before_relaxation": {"source": "a measured one from the Crystallography Open Database", "space_group": "P-1", "cell": {"a": 7.02, "b": 8.789, "c": 9.548, "alpha": 68.81, "beta": 80.34, "gamma": 78.09}, "sites": [["C", "2i", 0.0088, 0.3522, 0.2304], ["C", "2i", 0.0173, 0.7718, 0.455], ["C", "2i", 0.0312, 0.8377, 0.2963], ["C", "2i", 0.1304, 0.3253, 0.4617], ["C", "2i", 0.1346, 0.7398, 0.6911], ["C", "2i", 0.142, 0.3848, 0.3071], ["C", "2i", 0.1524, 0.8059, 0.5297], ["C", "2i", 0.1676, 0.9342, 0.213], ["C", "2i", 0.2325, 0.2902, 0.699], ["C", "2i", 0.2575, 0.3547, 0.5498], ["C", "2i", 0.2674, 0.7106, 0.9151], ["C", "2i", 0.2942, 0.9051, 0.443], ["C", "2i", 0.2992, 0.9675, 0.2897], ["H", "2i", 0.021, 0.395, 0.1213], ["H", "2i", 0.14, 0.756, 0.964], ["H", "2i", 0.176, 0.982, 0.1001], ["H", "2i", 0.241, 0.451, 0.2501], ["H", "2i", 0.294, 0.584, 0.95], ["H", "2i", 0.36, 0.4193, 0.5043], ["H", "2i", 0.371, 0.751, 0.933], ["H", "2i", 0.382, 0.926, 0.4957], ["H", "2i", 0.393, 0.036, 0.229], ["O", "2i", 0.0981, 0.1934, 0.7828], ["O", "2i", 0.269, 0.7788, 0.7543], ["O", "2i", 0.3189, 0.2517, 0.932], ["O", "2i", 0.4762, 0.4055, 0.7358], ["N", "2i", 0.3505, 0.317, 0.7957]]}}, "measured": ["Measured at an unlisted temperature: a = 7.020 Å, b = 8.789 Å, c = 9.548 Å, α = 68.81°, β = 80.34° and γ = 78.09° (Bideau et al., Acta Crystallographica C, 1993; COD 2001952). The relaxed volume is 7.3% smaller. In the measured cell, the relaxed fractional coordinates put every atom but H within 0.10 Å of its measured place, and every H within 0.23 Å. A measured place of H is often rough, above all where it was found with X-rays, which hardly see H and put it too near the atom that it is bonded to. One C atom's nearest C in the measured crystal lies at 1.32 Å, and in the relaxed one those two lie 1.35 Å apart. Either the calculation or the measurement may be at fault, since published coordinates are often much less sure than the cell."], "notes_on_the_results": {"notes": ["DFT reaches this structure both by itself and after a learned potential has taken the relaxation's first steps. No distortion of lower symmetry was looked for, except any that an order of spins or orbitals brings, so the crystal may be unstable against one.", "Its volume ends 7% smaller than in the measured structure from which it began. The calculation leaves out thermal and zero-point expansion.", "The strongest bonds, judged by their lengths, form separate C₁₃H₉O₄N groups, and the shortest contact between those is H–H at 2.02 Å. Between atoms other than H it is C–O at 3.14 Å.", "No moments survive from a start with parallel spins.", "The band gap is indirect, from the zone-boundary point k = (0.5, 0, 0.5) to the zone-boundary point k = (0, 0, 0.5). The least direct gap lies at the zone-boundary point k = (0.5, 0, 0.5). Here k is in the reciprocal axes of the conventional cell.", "In our tests on crystals of molecules, so narrow a gap in r²SCAN+rVV10 was typically 25 to 40% narrower than HSE06's, which may itself be too narrow."]}, "run_times": {"relaxation_and_ground_state": ["The learned potential PET-MAD, first guess at the structure, which DFT may not use (54 atoms): 34 s on 4 vCPUs (AMD EPYC).", "r²SCAN+rVV10 single point, 2 runs (54 atoms, 24 k-points, spin-polarised): 13 to 15 s each on 16 vCPUs (Intel Xeon).", "r²SCAN+rVV10 relaxation, 5 runs (54 atoms): from 9 s (24 k-points, 2 steps) to 41 s (24 k-points, 15 steps) on 16 vCPUs (Intel Xeon), summing to 1.8 min.", "r²SCAN+rVV10 single point with band energies, 2 runs (54 atoms, 24 k-points): 9 s (bands at 24 k-points) and 24 s (bands at 93 k-points) on 16 vCPUs (Intel Xeon).", "Together these used 47 vCPU-minutes."]}}